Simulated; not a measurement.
{"formula": "FeSbO2", "space_group": "R-3m", "property": "magnetic ground state among collinear orders", "method": {"name": "r²SCAN+U (U = 2.5 eV on Fe)", "program": "dft", "known_error": "On oxides and halides with a U in our tests, it told rightly whether a magnet has a net moment or is an antiferromagnet in 158 of 184, missed measured ordered moments by 0.3 μB on average, and gave an order to 10 of 11 that really have none. Its competing phases and elements may have used one too. Put on one zero, their energies agreed within 0.13 meV per atom in nine of ten, but about one magnetic run in fifty ended in another state."}, "notes": ["The moments are spins alone, and a site's is that within a sphere whose radius is about 0.4 of its atom's shortest bond.", "The values with spin–orbit coupling rest on a further run, with no atom moved and the spins started along c. All the others leave it out."], "caution": "Some of these results are doubtful; see the notes after them.", "values": {"magnetic_order": "antiferromagnetic", "kind_of_order_is_decided_in_this_method": true, "net_moment_μB_per_formula_unit": 0.0, "site_moments_μB": {"Fe": [3.87, -3.87], "O": [0.19, -0.19]}, "with_spin_orbit": {"sizes_of_spin_moments_μB": {"Fe": 3.88, "O": 0.2}}, "without_it_on_the_same_k_points": {"sizes_of_spin_moments_μB": {"Fe": 3.88, "O": 0.2}}, "list_of_orders": [{"order": "spins opposed in 1/3 of the Fe–Fe pairs at 3.15 Å and 5/6 at 6.69 Å", "energy_meV_per_magnetic_atom": -8.5}, {"order": "the ground state's order (spins opposed in none of the Fe–Fe pairs at 3.15 Å and all at 6.69 Å)", "energy_meV_per_magnetic_atom": -5.9}, {"order": "spins opposed in 1/3 of the Fe–Fe pairs at 3.15 Å and 2/3 at 6.69 Å", "energy_meV_per_magnetic_atom": -5.5}, {"order": "parallel spins", "energy_meV_per_magnetic_atom": 0}]}, "structure": {"cell": {"a": 3.149, "c": 19.231}, "sites": [["Fe", "3a", 0, 0, 0], ["Sb", "3b", 0, 0, 0.5], ["O", "6c", 0, 0, 0.3866]], "relaxed_in": "r²SCAN+U (U = 2.5 eV on Fe)", "starting_structure": "a calculated one from the Alexandria database"}, "ground_state": {"method": "r²SCAN+U", "program": "dft", "energy_above_hull_meV_per_atom": 191}, "notes_on_the_results": {"notes": ["By their coarse meshes of k-points, the list's energies can be several meV off.", "Spins are parallel out to 6.30 Å, and opposed in all of the Fe–Fe pairs at 6.66 Å and in all at 7.37 Å. The spins form alternating (001) layers, 6.4 Å apart.", "This is the lowest state found from 13 collinear starts. The list's distances and energies, per Fe, are from rougher runs with fewer k-points, on the structure relaxed from parallel spins. With the two compared states relaxed and with the full k-points, this state lies 8.5 meV per Fe below parallel spins. The order that is lowest in the list ends 0.3 meV per Fe above this one. The list leaves out further states, from +3.8 up.", "By our own fit to the orders' energies, the couplings compete. So a non-collinear order, which this search leaves out, may be lower.", "The electrons with a U may settle in several states, and this is the lowest that a search found in this cell.", "The crystal comes out as a metal with its U, which suits insulators: a U favours moments, and an order of charges or orbitals that would open a gap can be missed."]}}